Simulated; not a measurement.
{"formula": "Y8CoIn3", "space_group": "P6_3mc", "property": "surface energy and work function", "of": {"face": "(0 0 0 1)", "terminations": ["Y, with 3 Y at 1.57 Å beneath it as cut", "3 Y, with Y at 0.79 Å beneath it as cut"]}, "method": {"name": "r²SCAN on a slab", "program": "dft", "known_error": "In our r²SCAN tests on four faces of Fe and Ni, work functions were 0.25 to 1.0 eV too low, and Fe's mean surface energy matched measurement; other magnets' are untested."}, "notes": ["The slab was started in the crystal's magnetic order, and no other was tried at the face.", "The surface stress is rough: in our test on one face of a metal, it went from 0.8 to 1.9 N/m with the mesh and the thickness.", "The moments are sizes, for each element's outermost atoms, however deep those lie. Each is within a sphere whose radius is about 0.4 of its atom's shortest bond, so a change in that bond at the face changes the value by that alone.", "The cut isn't flat, but goes round some atoms.", "The cut breaks 17.1 Y–Y (3.54 to 3.74 Å), 16.1 Y–In (3.26 to 3.83 Å) and 1.1 Y–Co (2.74 Å) bonds per nm², for the two new faces together.", "The slab's two sides differ, so its energy and stress are their means, and any pair of numbers is in the order of the terminations.", "The slab is bare and stoichiometric. A learned potential (PET-OMat) chose its cut and starting positions, from which r²SCAN relaxed it, with its middle held. A reconstruction may have been missed, and no other thickness was tried.", "The remaining notes are on the crystal's structure and ground state.", "r²SCAN can give a metal moments that are too large, or that the real one lacks, and can choose the wrong order."], "structure": {"cell": {"a": 10.382, "c": 7.076}, "sites": [["Y", "2a", 0, 0, 0], ["Y", "2b", "1/3", "2/3", 0.0982], ["Y", "6c", 0.177, 0.823, 0.7787], ["Y", "6c", 0.4647, 0.5353, 0.4868], ["Co", "2b", "1/3", "2/3", 0.7117], ["In", "6c", 0.1636, 0.8364, 0.2383]], "relaxed_in": "r²SCAN", "starting_structure": "a calculated one from the Materials Project", "slab": {"atoms": 48, "thickness_A": 14.2, "surface_cell": {"a": 10.38, "b": 10.38, "gamma": 120.0}}}, "values": {"mean_surface_energy_J_per_m2": 1.25, "work_function_eV": [2.97, 3.04], "mean_tensile_surface_stress_averaged_over_directions_N_per_m": 1.2, "outer_atoms_move_out_from_slab_middle_A": [{"Y": -0.33}, {"Y": -0.09}], "moment_within_spheres_of_topmost_atoms_μB": [{"Co": 1.02}, {"Co": 0.99}], "their_moment_within_spheres_in_the_crystal_μB": [{"Co": 1.18}, {"Co": 1.17}]}, "ground_state": {"method": "r²SCAN", "program": "dft", "energy_above_hull_meV_per_atom": 0, "magnetic_order": "antiferromagnetic"}, "notes_on_the_results": {"notes": ["Another cut of this face gives 1.2 J/m², as the mean of its two sides."]}, "run_times": {"this_property": ["The learned potential PET-OMat, first guess at the structure, which DFT may not use (48 atoms): 10 s on 4 vCPUs (AMD EPYC).", "The learned potential PET-OMat, screening and relaxations of candidate slabs, 4 runs (at most 96 atoms): from 66 s (1 face) to 4.0 min (5 faces) on 16 vCPUs (AMD EPYC), summing to 8.3 min.", "r²SCAN relaxation in a fixed cell, 3 runs (96 atoms, spin-polarised, cell with vacuum): from 16 min to 19 min (both of those: 8 k-points, 6 steps) on 32 vCPUs (AMD EPYC), summing to 51 min.", "r²SCAN relaxation in a fixed cell, 2 runs (48 atoms, 16 k-points, spin-polarised, cell with vacuum, 6 steps): 3.6 to 5.3 min each on 16 vCPUs (AMD EPYC).", "r²SCAN single point, 4 runs (spin-polarised): from 7.7 min (96 atoms, 18 k-points, cell with vacuum) to 12 min (96 atoms, 24 k-points, cell with vacuum) on 32 vCPUs (AMD EPYC), summing to 40 min.", "r²SCAN single point, 4 runs (48 atoms, spin-polarised): from 3.4 min (36 k-points, cell with vacuum) to 15 min (216 k-points) on 16 vCPUs (AMD EPYC), summing to 29 min.", "Together these used 61 vCPU-hours.", "These runs were for 5 cuts of its faces together."]}}